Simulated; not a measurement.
{"title": "The resistivity that dilute Te adds to W", "method": "Plane-wave PAW DFT in our DFT code, at 570 eV with a Fermi–Dirac smearing of 0.1 eV. In a small cell of 64 sites, r²SCAN relaxed each defect from one or more shaken starts with no symmetry, and the lowest end was searched for lower electronic and magnetic states in each functional but LAK, which is run without spin, and only where r²SCAN finds no moment. A moment that gains under 0.01 eV is dropped. That form, and up to two within 0.2 eV of it, were then relaxed with their symmetry held in a large cell of 216 sites at the crystal's own lattice, which chose between them. The resistivity is that of a lone defect in the infinite metal, to all orders in the large cell's self-consistent potential (on 4×4×4 k-points), and is averaged over its equivalent sites and orientations. One at.% is one defect for each 100 of the crystal's atoms. PBEsol, RPBE and LAK take the same structure, scaled to their own volume of the crystal. It's the cold, dilute limit, with no phonons, clusters or Kondo effect, and with no spin–orbit coupling unless that is named.", "our tests": "In our r²SCAN tests on about ten symmetric defects in six good metals, a denser mesh or a smearing of 0.04 eV changed the resistivity by at most 2%, and a cell of half the size by at most 4% (or 5% for one very weak scatterer). On 28 impurities' places, about twice as many fresh starts of the same kinds found nothing lower by more than about 0.01 eV, but other kinds of start often did. The functionals' spread is no bound on the error. Where H, B, C, N, O, F, P, S, Cl or Ar stands for a host atom, it was also searched from farther off that site. That found a lower form or pair at about one site in five, as their records say. Other guests had that search only in a few roomy hosts. About 600 of the searched sites also had a wider search in VASP, which led to a still lower form or pair at about 4% of them, so some of the rest probably have one too.", "lab check": "This method passed its lab check on elemental metals. The main method differed from the measured residual resistivities of 67 solutes and vacancies, in 12 elemental metals, by 30% on average, where our limit for passing is 35%. The 6 vacancies were off by a factor of 1.6 on average (5 too high), and the 12 solutes in cobalt by a factor of 1.6 on average (11 too low). The worst was a magnetic solute, too low by a factor of 4.9 in r²SCAN, but within a quarter in three other functionals. The main method differed from 6 less certain values, among them Ru's only two, by a factor of 2.3 on average. We found no measurement for Rh, Ir or a compound.", "host": {"formula": "W", "structure": "bcc", "space group": "Im-3m (229)", "a, b and c in r²SCAN, Å": [3.169, 3.169, 3.169]}, "defects": [{"defect": "Te on the W site", "the added resistivity in the dilute limit, in µΩ·cm per at.%, as a mean over directions": {"r²SCAN": 8.87, "PBEsol": 8.59, "RPBE": 9.6, "LAK": 9.58}, "the methods' range, as % of their mean": 11, "that resistivity from the small cell, in r²SCAN": {"relaxed": 8.69, "with the host's atoms left on their sites": 8.77, "relaxed, with spin–orbit coupling": 12.7}, "the relaxed defect, in r²SCAN": {"nearest atoms' distances from it, Å (and those of their sites in the perfect crystal)": ["8 W at 2.80 (2.74)", "6 W at 3.19 (3.17)"], "largest move of a host atom, Å": 0.05, "swelling of the crystal at a fixed number of sites, Å³, from the stress": 3.7, "Bader charge, e": -0.56}, "search": {"starts": 1}, "doubts": ["Some of these results are doubtful; see the notes after them."], "notes_on_the_results": {"doubts": ["Spin–orbit coupling, which these values lack, raises the small cell's by 46%."]}}], "series": ["The resistivity of Te in place of an atom in conductors for wiring", "The resistivity of foreign atoms on the W site of W"], "structures, in r²SCAN": {"crystal": {"primitive vectors, Å": [[-1.5845, 1.5845, 1.5845], [1.5845, -1.5845, 1.5845], [1.5845, 1.5845, -1.5845]], "atoms, Å": ["W 0 0 0"], "supercell, in primitive vectors": [[6, 0, 0], [0, 6, 0], [0, 0, 6]]}, "Te on the W site": {"place in the crystal, Å": [0.0, 0.0, 0.0], "nearest atoms, from there": ["Te 0 0 0", "W 1.614 1.614 -1.614", "W -1.614 -1.614 1.614", "W 1.614 -1.614 1.614", "W -1.614 1.614 -1.614", "W -1.614 1.614 1.614", "W 1.614 1.614 1.614", "W 1.614 -1.614 -1.614", "W -1.614 -1.614 -1.614", "W 3.194 0 0", "W -3.194 0 0", "W 0 3.194 0", "W 0 0 3.194", "W 0 -3.194 0", "W 0 0 -3.194", "W 0 -3.174 3.174", "W 0 3.174 -3.174", "W -3.174 0 3.174", "W 3.174 3.174 0", "W 3.174 0 3.174", "W -3.174 3.174 0", "W 0 3.174 3.174", "W 0 -3.174 -3.174", "W 3.174 0 -3.174", "W 3.174 -3.174 0", "W -3.174 0 -3.174", "W -3.174 -3.174 0"]}}, "run_times": ["r²SCAN relaxation of the perfect crystal in our DFT code (1 atoms): 5 s on 8 vCPUs (AMD EPYC).", "r²SCAN relaxations from several starts, without symmetry, in our DFT code (64 atoms): 1,248 s on 16 vCPUs (AMD EPYC 9755).", "r²SCAN search for lower electronic states in our DFT code (64 atoms): 498 s on 16 vCPUs (AMD EPYC).", "PBEsol stresses of the perfect crystal, for its volume, in our DFT code (1 atoms): 7 s on 8 vCPUs (AMD EPYC).", "PBEsol search for lower electronic states in our DFT code (64 atoms): 479 s on 16 vCPUs (Intel Xeon 6975P-C).", "RPBE stresses of the perfect crystal, for its volume, in our DFT code (1 atoms): 7 s on 8 vCPUs (AMD EPYC).", "RPBE search for lower electronic states in our DFT code (64 atoms): 188 s on 16 vCPUs (AMD EPYC).", "r²SCAN relaxation in our DFT code (216 atoms): 205 s on 16 vCPUs (AMD EPYC 9R45).", "r²SCAN residual resistivity in our DFT code, 3 runs (64 to 216 atoms): 91 to 482 s each on 16 vCPUs (AMD EPYC 9755, Intel Xeon).", "PBEsol residual resistivity in our DFT code (216 atoms): 476 s on 16 vCPUs (Intel Xeon 6975P-C).", "RPBE residual resistivity in our DFT code (216 atoms): 553 s on 16 vCPUs (Intel Xeon).", "LAK stresses of the perfect crystal, for its volume, in our DFT code (1 atoms): 7 s on 8 vCPUs (AMD EPYC).", "LAK residual resistivity in our DFT code (216 atoms): 659 s on 16 vCPUs (Intel Xeon 6975P-C).", "r²SCAN+SOC residual resistivity in our DFT code (64 atoms): 284 s on 16 vCPUs (AMD EPYC).", "r²SCAN single point on the perfect supercell in our DFT code, 2 runs (64 to 216 atoms): 17 to 57 s each on 16 vCPUs (AMD EPYC).", "PBEsol single point on the perfect supercell in our DFT code (216 atoms): 54 s on 16 vCPUs (AMD EPYC).", "RPBE single point on the perfect supercell in our DFT code (216 atoms): 72 s on 16 vCPUs (AMD EPYC).", "r²SCAN stresses of the perfect crystal, for its volume, in our DFT code (1 atoms): 6 s on 8 vCPUs (AMD EPYC)."]}